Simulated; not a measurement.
{"formula": "CsAgPuS3", "space_group": "Cmcm", "property": "magnetic ground state among collinear orders", "method": {"name": "r²SCAN+rVV10", "program": "dft", "known_error": "On compounds of Ce, Yb and the actinides in our tests, it told rightly whether a magnet has a net moment or is an antiferromagnet in 29 of 41, and gave moments to 30 of 43 that have no magnetic order."}, "notes": ["The moments are spins alone, and a site's is that within a sphere whose radius is about 0.4 of its atom's shortest bond.", "A label such as S1 counts that element's sites, in the structure's order.", "The values with spin–orbit coupling rest on a further run, with no atom moved and the spins started along c. All the others leave it out. A small change in an actinide's spin doesn't show that the coupling matters little.", "A partly filled 5f shell has several states in r²SCAN, and a calculation can end in one that is up to 0.1 eV per atom above the lowest, with another gap and another ranking of the magnetic orders.", "The moments on plutonium are the spins alone, without the orbital moment, which opposes the spin and is usually as large or larger. The real moments on plutonium, and their order, may be quite different, or they may vanish. With five 5f electrons plutonium's real moment is about 1 μB at most, and with six it is zero, so a larger spin here doesn't mean a larger real moment.", "r²SCAN puts the filled 5f levels of plutonium too high and the empty ones too low, so the real gap may be much wider than r²SCAN's."], "caution": "Some of these results are doubtful; see the notes after them.", "values": {"magnetic_order": "ferromagnetic", "kind_of_order_is_decided_in_this_method": false, "net_moment_μB_per_formula_unit": 4.0, "magnetisation_T": 0.29, "site_moments_μB": {"Ag": -0.05, "Pu": 4.12, "S1": -0.1, "S2": -0.09}, "with_spin_orbit": {"sizes_of_spin_moments_μB": {"Pu": 3.91}, "net_spin_moment_μB_per_formula_unit": 3.86}, "without_it_on_the_same_k_points": {"sizes_of_spin_moments_μB": {"Pu": 4.12}, "net_spin_moment_μB_per_formula_unit": 4.0}, "list_of_orders": [{"order": "spins opposed in none of the Pu–Pu pairs at 4.12 Å, none at 5.24 Å and all at 7.79 Å", "energy_meV_per_magnetic_atom": -0.1}, {"order": "parallel spins", "energy_meV_per_magnetic_atom": 0}, {"order": "spins opposed in none of the Pu–Pu pairs at 4.12 Å, half at 5.24 Å and all at 7.79 Å", "energy_meV_per_magnetic_atom": 10.9}, {"order": "spins opposed in none of the Pu–Pu pairs at 4.12 Å, half at 5.24 Å and none at 7.79 Å", "energy_meV_per_magnetic_atom": 11.1}, {"order": "spins opposed in none of the Pu–Pu pairs at 4.12 Å, all at 5.24 Å and all at 7.79 Å", "energy_meV_per_magnetic_atom": 20}]}, "structure": {"cell": {"a": 4.115, "b": 15.036, "c": 10.478}, "sites": [["Cs", "4c", 0, 0.2589, 0.25], ["Ag", "4c", 0, 0.5454, 0.25], ["Pu", "4a", 0, 0, 0], ["S", "4c", 0, 0.9459, 0.25], ["S", "8f", 0, 0.384, 0.5373]], "relaxed_in": "r²SCAN+rVV10", "starting_structure": "a calculated one from the Alexandria database"}, "ground_state": {"method": "r²SCAN+rVV10", "program": "dft", "energy_above_hull_meV_per_atom": 0}, "notes_on_the_results": {"notes": ["By their coarse meshes of k-points, the list's energies can be several meV off.", "The magnetic order is undecided, since the lowest states are too close to rank with confidence. One of them has opposed spins and no net moment, and the values are for another. The pairs that S bridges at over 140° are Pu–S–Pu at 5.24 Å (146°).", "No state is clearly lower than this one, of those found from nine collinear starts. The list's distances and energies, per Pu, are from rougher runs with fewer k-points, on the structure relaxed from parallel spins. With the full k-points, and relaxed only where that promised a gain, the best other state lies 0.2 meV per Pu lower. That is so slight that parallel spins are shown by convention. The list leaves out further states, from +19.6 up."]}}